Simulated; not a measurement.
{"formula": "CuCoCl3", "space_group": "C2/m", "property": "Bader charges", "method": {"name": "r²SCAN+U+rVV10 (U = 2.3 eV on Co), with Bader's analysis of the density", "program": "our DFT code", "known_error": "In our tests on over 100 crystals, our DFT code's and VASP's mean charges of an element differed by 0.01 e in the median, and by about 0.3 e at most, in perchlorates, where our DFT code's match a calculation with all the electrons."}, "notes": ["Sites are numbered by element in the order of the structure's list, and are given only where an element's atoms differ by 0.05 e or more.", "A Bader charge is not an oxidation state: in a salt it's usually smaller, and in an alloy it also counts how the atoms share the space.", "Our own script averages the atoms' charges, and gives any maximum of the density on a bond between two like atoms of a non-metal or metalloid to those atoms.", "The remaining notes are on the crystal's structure and ground state.", "r²SCAN binds monovalent Cu in halides too weakly against divalent Cu and the metal, by 0.3 to 0.5 eV for each Cu atom in our tests against measurement. So it makes the real CuCl, CuBr and CuI unstable, and halides with less Cu too stable.", "In our tests on five chlorides and bromides, the gap in r²SCAN with a U was up to 1.5 eV too narrow.", "r²SCAN+U+rVV10 can choose the wrong magnetic order, or give one to a crystal that really has none."], "structure": {"cell": {"a": 13.843, "b": 3.706, "c": 8.926, "beta": 98.21}, "sites": [["Cu", "4i", 0.1392, 0, 0.256], ["Co", "4i", 0.3906, 0, 0.1768], ["Cl", "4i", 0.1334, 0, 0.9797], ["Cl", "4i", 0.2946, 0, 0.3555], ["Cl", "4i", 0.4521, 0, 0.7052]], "relaxed_in": "r²SCAN+U+rVV10 (U = 2.3 eV on Co)", "starting_structure": "a calculated one from the Alexandria database"}, "values": {"mean_charges_e": {"Cu": 0.69, "Co": 1.19, "Cl": -0.63}, "charges_of_unlike_sites_e": {"Cl1": -0.65, "Cl2": -0.6, "Cl3": -0.63}, "mean_basin_volumes_Å3": {"Cu": 14.6, "Co": 12.8, "Cl": 28.0}}, "ground_state": {"method": "r²SCAN+U+rVV10", "program": "our DFT code", "energy_above_hull_meV_per_atom": 88, "magnetic_order": "antiferromagnetic"}, "run_times": {"this_property": ["Our DFT code, r²SCAN+U+rVV10 single point with Bader charges (20 atoms, 120 k-points, spin-polarised): 1.7 min on 16 vCPUs (Intel Xeon)."]}}